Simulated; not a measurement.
{"formula": "Y5Pd2Zn", "space_group": "I4/mcm", "property": "magnetic moments under pressure", "method": {"name": "r²SCAN, from cells of slightly less and more volume with the shape and atoms relaxed, at 0 K", "program": "dft", "known_error": "In our tests of r²SCAN on three strongly magnetic metals, the net moment's fall with pressure was within 12% of the measured one in two of them, but three times too small in YFe₂, and in 29 crystals whose d ln m/d ln V was 1 or more, another meta-GGA found no magnetic order in half, and typically differed by a factor of two in the rest."}, "caution": "The crystal's structure or ground state is in some doubt; see the notes after the results.", "structure": {"cell": {"a": 7.783, "c": 13.276}, "sites": [["Y", "4c", 0, 0, 0], ["Y", "16l", 0.1611, 0.6611, 0.1433], ["Pd", "8h", 0.3667, 0.8667, 0], ["Zn", "4a", 0, 0, 0.25]], "relaxed_in": "r²SCAN", "starting_structure": "a calculated one from the Alexandria database"}, "values": {"log_moment_slope_with_log_volume": 0.52, "hydrostatic_bulk_modulus_GPa": 61.4}, "ground_state": {"method": "r²SCAN", "program": "dft", "energy_above_hull_meV_per_atom": 32, "magnetic_order": "ferromagnetic", "kind_of_order_is_decided_in_this_method": false}, "notes_on_the_results": {"notes": ["With 2% less and more volume (steps of 0.02 in ln V), and the shape and atoms relaxed, in the same magnetic order, the pressure changes by +1.27 and −1.18 GPa, which is a bulk modulus of 61.4 GPa. Each 1% of volume changes a by 0.28% and c by 0.44%.", "The integral of the spin density's size, which is 0.11 μB per atom, changes by −0.86% when squeezed and by +1.21% when stretched, so d ln m/d ln V is 0.52. The net moment changes by +0.027 and −0.025 μB per formula unit.", "The remaining notes are on the crystal's structure and ground state.", "The magnetic order is undecided, since the lowest states are too close to rank with confidence. DFT often gives a metal weak moments that the real one lacks, so this one's may not be real."]}, "run_times": {"this_property": ["r²SCAN relaxation in a fixed cell, 5 runs (16 atoms, 245 k-points, spin-polarised): from 50 s (1 step) to 2.5 min (4 steps) on 16 vCPUs (Intel Xeon), summing to 7.5 min."]}}